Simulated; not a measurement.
{"formula": "Na5Pr4Si4O16F", "space_group": "I-4", "property": "elastic stiffness", "method": {"name": "r²SCAN, from the stresses under strains of about 1% with the atoms relaxed, at 0 K", "program": "our DFT code", "known_error": "In our tests of r²SCAN on semiconductors and insulators without moments, the bulk modulus was typically 6% from the measured one (167 crystals), and the shear modulus 4%, mostly too high (57)."}, "notes": ["The constants are the independent ones, in Voigt's notation, with x along a and y in the plane of a and b.", "The first three moduli are a polycrystal's, as Hill's means of Reuss's and Voigt's bounds, and they give the sound speeds and the Debye temperature. The hydrostatic bulk modulus is a single crystal's, in the limit of zero pressure. The minimum conductivity is Cahill's estimate of what vibrations alone would carry in the same solid fully disordered, at high temperature, and isn't the crystal's.", "An elastically stable crystal can still have unstable vibrations.", "With 4f held in the core, any softening from those electrons' order or their response to a strain is left out. In our tests on 19 such crystals of trivalent lanthanides, eight of them elements, the bulk modulus was typically 4% from the measured one.", "The remaining notes are on the crystal's structure and ground state.", "Pr is calculated as trivalent, with its 4f electrons held in the core, so their moment and levels are left out. Its PAW file is pslibrary's, regenerated with an added f projector that was set by agreement with VASP.", "Pr's filled 4f level can really lie above the anions' bands, and narrow the gap greatly.", "The gap in r²SCAN is usually too narrow, unless a real 4f level lies inside it."], "structure": {"cell": {"a": 12.019, "c": 5.495}, "sites": [["Na", "2a", 0, 0, 0], ["Na", "8g", 0.0885, 0.3947, 0.4839], ["Pr", "8g", 0.1177, 0.8155, 0.48], ["Si", "8g", 0.1008, 0.2478, 0.991], ["O", "8g", 0.0371, 0.2183, 0.7378], ["O", "8g", 0.0452, 0.1832, 0.22], ["O", "8g", 0.1052, 0.3825, 0.0333], ["O", "8g", 0.2018, 0.7715, 0.0493], ["F", "2b", 0, 0, 0.5]], "relaxed_in": "r²SCAN", "starting_structure": "a calculated one from the Materials Project"}, "values": {"bulk_modulus_GPa": 96.2, "shear_modulus_GPa": 39.0, "young_modulus_GPa": 103, "poisson_ratio": 0.32, "elastically_stable": true, "elastic_constants_GPa": {"C11": 140, "C12": 83.0, "C13": 68.1, "C33": 148, "C44": 48.4, "C66": 33.4, "C16": 2.3}, "density_g_per_cm3": 4.46, "hydrostatic_bulk_modulus_GPa": 96.2, "bulk_modulus_bounds_GPa": [96.2, 96.2], "shear_modulus_bounds_GPa": [38.1, 39.9], "universal_anisotropy_index": 0.24, "bulk_over_shear_modulus": 2.47, "young_moduli_along_x_y_z_GPa": [83.3, 83.3, 106], "linear_compressibilities_along_x_y_z_per_TPa": [3.37, 3.37, 3.65], "longitudinal_sound_speed_km_per_s": 5.76, "transverse_sound_speed_km_per_s": 2.96, "mean_sound_speed_km_per_s": 3.31, "debye_temperature_K": 417, "minimum_lattice_thermal_conductivity_W_per_m_K": 1.2}, "ground_state": {"method": "r²SCAN", "program": "our DFT code", "energy_above_hull_meV_per_atom": 0, "magnetic_order_without_4f_moments": "none"}, "run_times": {"this_property": ["Our DFT code, r²SCAN relaxation in a fixed cell for the elastic constants, 5 runs (30 atoms, 48 k-points): from 19 s (4 steps) to 54 s (6 steps) on 16 vCPUs (AMD EPYC), summing to 3.3 min."]}}